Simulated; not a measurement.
{"formula": "TaNi12Sn3", "space_group": "P4/mmm", "property": "electric field gradients and quadrupole couplings", "method": {"name": "r²SCAN", "program": "our DFT code", "known_error": "In our tests on 74 crystals, 83 quadrupole couplings of various elements lay typically 10% from the measured ones, and within 25% four times in five, though small ones can be far off."}, "notes": ["The gradients are for atoms at rest. Vzz is the tensor's principal value of largest size. A coupling is the size of eQVzz/h, for the isotope's tabulated quadrupole moment Q (Stone, IAEA, INDC(NDS)-0833, 2021). A site's number counts its element's sites in the structure's order.", "Spin–orbit coupling is left out, which can move the gradients at and beside Ta and Sn. In our tests it moved some heavy elements' by next to nothing, and Bi's in Bi₂Se₃ by over half."], "caution": "Some of these results are doubtful; see the notes after them.", "structure": {"cell": {"a": 3.678, "c": 14.667}, "sites": [["Ta", "1a", 0, 0, 0], ["Ni", "1c", 0.5, 0.5, 0], ["Ni", "1d", 0.5, 0.5, 0.5], ["Ni", "2h", 0.5, 0.5, 0.2464], ["Ni", "4i", 0, 0.5, 0.1195], ["Ni", "4i", 0, 0.5, 0.3737], ["Sn", "1b", 0, 0, 0.5], ["Sn", "2g", 0, 0, 0.2495]], "relaxed_in": "r²SCAN", "starting_structure": "a calculated one from the Alexandria database"}, "values": {"sites": {"Ta": {"Vzz_1e21_V_per_m2": 5.3, "asymmetry": 0.0, "isotope": "181Ta", "quadrupole_coupling_size_MHz": 406, "highest_NQR_line_MHz": 87.0}, "Ni1": {"Vzz_1e21_V_per_m2": -4.17, "asymmetry": 0.0, "Vzz_axis": "along c", "isotope": "61Ni", "quadrupole_coupling_size_MHz": 16.3, "highest_NQR_line_MHz": 8.17}, "Ni2": {"Vzz_1e21_V_per_m2": -4.17, "asymmetry": 0.0, "Vzz_axis": "along c", "isotope": "61Ni", "quadrupole_coupling_size_MHz": 16.3, "highest_NQR_line_MHz": 8.17}, "Ni3": {"Vzz_1e21_V_per_m2": -3.58, "asymmetry": 0.0, "Vzz_axis": "along c", "isotope": "61Ni", "quadrupole_coupling_size_MHz": 14.0, "highest_NQR_line_MHz": 7.01}, "Ni4": {"Vzz_1e21_V_per_m2": -3.99, "asymmetry": 0.36, "Vzz_axis": "at right angles to c", "isotope": "61Ni", "quadrupole_coupling_size_MHz": 15.6, "highest_NQR_line_MHz": 7.99}, "Ni5": {"Vzz_1e21_V_per_m2": -4.05, "asymmetry": 0.09, "Vzz_axis": "at right angles to c", "isotope": "61Ni", "quadrupole_coupling_size_MHz": 15.9, "highest_NQR_line_MHz": 7.95}, "Sn1": {"Vzz_1e21_V_per_m2": 0.07, "asymmetry": 0.0}, "Sn2": {"Vzz_1e21_V_per_m2": 1.53, "asymmetry": 0.0}}}, "ground_state": {"method": "r²SCAN", "program": "our DFT code", "energy_above_hull_meV_per_atom": 0, "magnetic_order": "none"}, "notes_on_the_results": {"notes": ["By Löwdin's projections, Ni1's d orbitals hold 8.83 electrons, and dxy + dx²−y² − (dxz + dyz)/2 − dz² is −0.10, with z along the axis of Vzz; Ni2's d orbitals hold 8.93 electrons, and dxy + dx²−y² − (dxz + dyz)/2 − dz² is −0.03, with z along the axis of Vzz; Ni5's d orbitals hold 8.93 electrons, and dxy + dx²−y² − (dxz + dyz)/2 − dz² is −0.03, with z along the axis of Vzz. These counts move charge from anions to cations, so they compare only between sites with like neighbours, and to about 0.03 electron. A positive imbalance makes Vzz more positive, but uneven p orbitals, which aren't counted, often outweigh it.", "The gradient at Ni1, Ni2, Ni3, Ni4 and Ni5 is less sure than the known error says. In our repeats of gradients over 0.3 × 10²¹ V/m² that passed our other checks, our DFT code's and VASP's sizes differed by over a quarter at 17 of 48 sites of Ni and 12 of 44 of Ir, against 4% of all others.", "At Ta, Sn1 and Sn2, a coarser mesh of k-points may change the gradient by up to a quarter, or by 0.04 × 10²¹ V/m² where it is small."]}, "run_times": {"this_property": ["Our DFT code, r²SCAN single point with electric field gradients (16 atoms, 864 k-points): 29 s on 16 vCPUs (Intel Xeon).", "Our DFT code, r²SCAN single point with electric field gradients (16 atoms, 484 k-points): 73 s on 4 vCPUs (Intel Xeon).", "Our DFT code, r²SCAN single point (16 atoms, 1,014 k-points): 26 s on 16 vCPUs (AMD EPYC).", "Together these used 20 vCPU-minutes."]}}